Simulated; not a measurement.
{"step": "Al(CH3CH(CH2)CH3)2* → Al(CH3CH(CH2)CH3)* + CH3CH(CH2)CH3*", "abbreviations": {"CH3CH(CH2)CH3": "isobutyl, C4H9"}, "face": "NiAl(100)", "about": "Part of a network of reactions for the thermal atomic layer deposition of NiAl on itself. The slab was cut from the crystal at rev-vdW-DF2's lattice (a = 2.881 Å), and is 8.6 Å thick, with its lowest 57% of atoms held and Al outermost. In rev-vdW-DF2 its surface energy is 26% above that of the lowest face that was tried, (110), at chemical potentials midway between those of the film's equilibria with its two neighbouring solids. In rev-vdW-DF2's tests of this slab with Cl, CO and an adatom, a finer k-mesh than the energies' moved an energy of adsorption by up to 0.02 eV (1.4%), a wider cell (where the site was the same) by 0.007 eV (0.4%), and more held layers by 0.03 eV (1.9%), where the percentages are of those energies' mean size.", "method": "Plane-wave PAW DFT in our DFT code. rev-vdW-DF2 made the structures and vibrations, from starts that learned potentials proposed, and r²SCAN+rVV10, optB88-vdW and RPBE are single points on those structures. optB88-vdW is close kin to rev-vdW-DF2, so their agreement shows little, and RPBE has no dispersion, so it binds large fragments too weakly. A star marks what is adsorbed. Each fragment is alone in its cell on a clean face, where a film that grows is crowded and rough. Energies are electronic, with no zero-point energy unless they say so. The slab is Al48Ni36, with its lowest 48 atoms held, in a cell of 1.00 nm² by 27.5 Å, with a dipole correction. Its k-mesh is 2×2 shifted for structures and 3×3 shifted for energies, which are extrapolated from a Gaussian smearing of 0.2 eV. Each energy had a search for lower electronic states. rev-vdW-DF2's also tested for a magnet, and the other methods have spin only where it found one. Wavenumbers are with the slab held still, so by the reduced mass the stretch of a bond to one of its atoms is too low, by up to about half where that atom is much the lighter. Reactants and products are each at their lowest found, and apart, from runs that aren't among those timed here. Atoms count as bonded within 1.22 times the sum of their covalent radii plus 0.1 Å, and hollows of different stacking aren't told apart.", "search": "The learned potential PET-MAD began 18 scans and 40 guesses with the bonds half made, and refined the lowest, which it also tried at 24 other places. Another learned potential climbed from 32 copies of the lowest tops. DFT tried 3 of the lowest paths, and a lower one may exist. Moves between sites and conformers are taken to be faster than the step. One calculator jumped between all these structures, which is the likely cause of any warning on its trajectory's energy.", "known_errors": ["Against 15 barriers of small molecules on Ru, Rh, Ir and NiAl, derived from measurements (three are those of functionals that match molecular beams, one of them RPBE), the mean absolute error was 0.41 eV (46% of the mean size) in rev-vdW-DF2, 0.50 (55%) in r²SCAN+rVV10, 0.35 (39%) in optB88-vdW and 0.16 (18%) in RPBE. On average rev-vdW-DF2 put the 7 from the gas 0.56 eV (77%) too low, the 5 splittings on the surface 0.29 eV (31%) too low and the 3 recombinations 0.28 eV (22%) too high. In rev-vdW-DF2, 29 differences between them of over 0.2 eV (0.87 on average) were 58% off, and 86% had the right sign. So rev-vdW-DF2 missed our pass mark (0.2 eV and 25%, with differences under 50% off and 85% right in sign). RPBE met it. Trends between faces are barely tested. No measured case had a halogen, a precursor or a large ligand, or was on Mo or a silicide.", "In all 26 whole reactions that were checked against tabulated enthalpies (of metal halides, carbonyls and RuO₄), all four methods put the way from the gaseous precursor to the film too far uphill, by a mean 1.6 to 1.9 eV a molecule (47% to 57% of the mean size). Their spread doesn't show this error, and how it's shared among the steps is unknown.", "A random 162 steps were searched again on PET-MAD alone, about three times as hard and from another seed. In rev-vdW-DF2 its top was over 0.1 eV lower (about 14% of a typical barrier) in 24, and that much higher in 11. Only 10 of the lower ones were converged saddles that lead to the products, and those were at most 0.5 eV lower.", "As a test of the program alone, VASP made r²SCAN+rVV10 single points on the same structures for 1099 steps of smaller fragments without spin. Its barriers differed from our DFT code's by a mean 0.004 eV (0.6% of their mean size), and by at most 0.03."], "outcome": "The top is a saddle that was converged on DFT's forces, with a negative curvature along its mode. DFT relaxations from its two sides gave the structures before and after it. Those could stop at 0.05 eV/Å, so either may be a shelf and no true minimum.", "top_above_the_reactants_eV": {"rev-vdW-DF2": 0.16, "r²SCAN+rVV10": 0.22, "optB88-vdW": 0.14, "RPBE": 0.1, "range": "0.12 eV, 77% of their mean size (0.08 eV without RPBE)"}, "reaction_energy_eV": {"rev-vdW-DF2": -0.84, "r²SCAN+rVV10": -0.83, "optB88-vdW": -0.87, "RPBE": -1.08, "range": "0.25 eV, 28% of their mean size (0.04 eV without RPBE)", "signs": "agree"}, "rates": {"about": "By transition-state theory, at kT/h over the highest in free energy of the top and the two sides, with no tunnelling, diffusion or count of equivalent paths. Where two fragments meet, a constant is per site, and is to be multiplied by both coverages. The adsorbate's atoms vibrate harmonically on a rigid slab, with imaginary modes and those under 50 cm⁻¹ raised to that, which understates the entropy of what is loosely bound.", "°C": [200, 300, 400], "forward": {"rev-vdW-DF2_zero_point_change_to_the_top_eV": 0.0, "rev-vdW-DF2_prefactor_over_the_top_at_300_°C_per_s": "4.3e+12", "log10_rate_constant_per_s": {"rev-vdW-DF2": [10.9, 11.2, 11.5], "r²SCAN+rVV10": [10.3, 10.7, 11.0], "optB88-vdW": [11.1, 11.4, 11.6], "RPBE": [11.6, 11.8, 11.9], "range": [1.3, 1.1, 0.9], "range_without_RPBE": [0.8, 0.7, 0.6]}}, "backward": {"rev-vdW-DF2_zero_point_change_to_the_top_eV": 0.0, "rev-vdW-DF2_prefactor_over_the_top_at_300_°C_per_s": "3.0e+12", "log10_rate_constant_per_s": {"rev-vdW-DF2": [1.8, 3.7, 5.0], "r²SCAN+rVV10": [1.3, 3.3, 4.7], "optB88-vdW": [1.7, 3.6, 4.9], "RPBE": [-0.1, 2.1, 3.7], "range": [1.9, 1.6, 1.3], "range_without_RPBE": [0.5, 0.4, 0.3]}}}, "in_rev-vdW-DF2": {"apart": {"Al(CH3CH(CH2)CH3)2*": "Al to 4 Al; C to 1 Al", "Al(CH3CH(CH2)CH3)*": "Al to 4 Al", "CH3CH(CH2)CH3*": "C to 1 Al"}, "along_the_path": {"before": {"eV_against_the_top_on_the_structures_mesh": -0.03, "parting_Al1–C15_Å": 2.28, "bonded": "Al to 4 Al; C to 1 Al"}, "top": {"eV_against_the_top_on_the_structures_mesh": 0.0, "parting_Al1–C15_Å": 2.68, "bonded": "Al to 4 Al; C to 1 Al"}, "after": {"eV_against_the_top_on_the_structures_mesh": -0.01, "parting_Al1–C15_Å": 3.02, "bonded": "Al to 4 Al; C to 1 Al"}}, "at_the_top": {"bonds_to_the_slab_Å": {"Al1–Al(s)": [2.64, 2.66, 2.78, 2.86], "C15–Al(s)": [2.12]}, "own_bonds_Å": {"Al1–C2": 1.99, "C2–C5": 1.54, "C5–C7": 1.53, "C5–C11": 1.53, "C15–C18": 1.54, "C18–C20": 1.54, "C18–C24": 1.53}, "bader_charge_e": -0.62, "bader_charges_e": {"Al1": 0.9, "C2": -0.66, "C5": 0.08, "C7": 0.03, "C11": 0.01, "C15": -0.71, "C18": 0.08, "C20": 0.02, "C24": 0.0}, "work_function_eV": {"clean": 4.22, "with_it": 3.98}, "largest_move_of_a_slab_atom_Å": 0.25, "wavenumbers_cm-1": "6 31 49 51 61 70 73 97 104 139 148 195 205 216 236 240 266 279 341 363 370 396 417 510 558 613 636 798 804 891 895 911 928 936 942 968 986 1033 1043 1131 1133 1143 1149 1176 1180 1276 1300 1303 1310 1326 1342 1357 1360 1366 1387 1415 1426 1428 1434 1441 1445 1447 1449 2792 2821 2842 2884 2888 2905 2909 2924 2926 2939 2963 2967 2983 2984 2988 2991 2995 3004", "structure_Å": "Al1 0.00 0.00 1.94; C2 -0.26 0.52 3.84; H3 0.68 1.04 4.12; H4 -0.37 -0.32 4.54; C5 -1.46 1.48 3.98; H6 -1.47 2.17 3.10; C7 -1.34 2.36 5.23; H8 -0.42 2.96 5.21; H9 -1.32 1.73 6.14; H10 -2.20 3.05 5.32; C11 -2.78 0.72 3.97; H12 -2.88 0.10 3.06; H13 -2.84 0.04 4.84; H14 -3.64 1.40 4.01; C15 0.18 -2.65 2.31; H16 -0.75 -2.20 2.71; H17 -0.15 -3.70 2.13; C18 1.24 -2.68 3.42; H19 1.63 -1.66 3.58; C20 0.60 -3.16 4.73; H21 1.33 -3.14 5.56; H22 -0.25 -2.53 5.02; H23 0.24 -4.19 4.63; C24 2.43 -3.58 3.09; H25 3.15 -3.63 3.92; H26 2.10 -4.61 2.86; H27 3.00 -3.19 2.22; Al(s) -0.45 1.73 -0.01; Al(s) -1.96 -0.60 0.06; Al(s) 0.43 -2.27 0.24; Al(s) 1.94 0.14 0.13"}}, "doubts": ["Some of these results are doubtful; see the notes after them."], "notes_on_the_results": {"doubts": ["On a rigid slab the saddle has no imaginary mode, so its lowest one is left out of the rates."]}, "run_times": ["a search for a fragment's poses with the learned potential PET-MAD (111 atoms): 1,084 s on 16 vCPUs (AMD EPYC).", "a search for a step's saddles with the learned potential PET-MAD (111 atoms): 1,268 s on 16 vCPUs (Intel Xeon).", "rev-vdW-DF2 search for a saddle and its ends in our DFT code, with the learned potential PET-MAD choosing the steps, 2 runs (111 atoms): 404 to 559 s each on 16 vCPUs (AMD EPYC, Intel Xeon).", "rev-vdW-DF2 relaxation of a slab in our DFT code (84 atoms): 53 s on 16 vCPUs (Intel Xeon).", "rev-vdW-DF2 single point on a slab in our DFT code, with a search for lower electronic states, 3 runs (84 to 111 atoms): 37 to 433 s each on 16 vCPUs (AMD EPYC, Intel Xeon).", "r²SCAN+rVV10 single point on a slab in our DFT code, with a search for lower electronic states, 2 runs (84 to 111 atoms): 130 to 132 s each on 16 vCPUs (AMD EPYC).", "optB88-vdW single point on a slab in our DFT code, with a search for lower electronic states, 2 runs (84 to 111 atoms): 73 to 74 s each on 16 vCPUs (AMD EPYC, Intel Xeon).", "RPBE single point on a slab in our DFT code, with a search for lower electronic states, 2 runs (84 to 111 atoms): 44 to 62 s each on 16 vCPUs (Intel Xeon).", "searches for saddles and their ends with a learned potential, and not DFT (111 atoms): 10 s on one shared H100.", "rev-vdW-DF2 force constants of an adsorbate by finite differences in our DFT code, 5 runs (111 atoms): 427 to 973 s each on 16 vCPUs (AMD EPYC, Intel Xeon)."]}